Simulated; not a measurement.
{"formula": "Ba2Ca3Al3Ge4", "space_group": "P-62m", "property": "optical response and colour of a metal", "method": {"name": "r²SCAN", "program": "dft", "known_error": "In our tests on 21 metals, its reflectance near 633 nm missed the measured one by 4 percentage points in the median, but by 19 to 28 in copper, TiN and AuAl₂, and in an earlier test by 38 in VN."}, "notes": ["The spectrum is that of independent particles, without local fields or spin–orbit coupling. The free electrons' damping isn't calculated, but taken as 0.1 eV. The transitions between bands are smeared by 0.1 eV, and their lifetimes, which would smooth peaks and dips, are left out.", "A reflectance is a flat surface's at normal incidence, and the colour is that of its mirror reflection in daylight. They and ε are means over polarisations. The film is free-standing and has that mean ε, and the sunlight is AM1.5G. The sphere is far smaller than the wavelength, and a value for a range is a mean over photon energy.", "The lowest plasmon is taken as the first energy at which ε₁ rises through zero with an ε₂ under 2, or under 5 if that zero is sharp. The strongest peak of energy loss can lie far higher."], "structure": {"cell": {"a": 9.407, "c": 4.315}, "sites": [["Ba", "2c", "1/3", "2/3", 0], ["Ca", "3g", 0.2434, 0, 0.5], ["Al", "3f", 0.7312, 0, 0], ["Ge", "1a", 0, 0, 0], ["Ge", "3g", 0.594, 0, 0.5]], "relaxed_in": "r²SCAN", "starting_structure": "a calculated one, made by putting other elements into a structure from the Materials Project or the Crystallography Open Database and relaxing it with the learned potential PET-OMat"}, "values": {"unscreened_plasma_energy_of_free_electrons_eV": 2.34, "least_unscreened_plasma_energy_over_polarisations_eV": 1.35, "polarisation_of_plasmon_and_onset": "along c", "lowest_plasmon_eV": 0.91, "interband_onset_eV": null, "width_of_clear_window_above_plasmon_eV": 0.0, "reflectance_percent": {"450 nm": 44, "550 nm": 41, "633 nm": 37, "650 nm": 37}, "permittivity_at_633_nm": {"ε1": 10, "ε2": 9.9}, "interband_ε2": {"0.5 eV": 12, "0.75 eV": 2.6, "1 eV": 4.6, "1.25 eV": 7.5, "1.5 eV": 12, "2 eV": 10, "3 eV": 16, "5 eV": 7.1}, "colour_CIELAB": {"L*": 70, "a*": 0, "b*": -4, "C*": 4}, "sunlight_absorbed_by_an_opaque_piece_percent": 60, "daylight_through_a_10_nm_film_percent": 33, "width_of_hyperbolic_range_eV": 0.17, "absorption_of_a_small_sphere_in_water_um2_per_um3": {"400 to 700 nm": 11, "700 to 1350 nm": 4.6}, "mean_interband_ε2_from_800_to_2500_nm": 6.7}, "ground_state": {"method": "r²SCAN", "program": "dft", "energy_above_hull_meV_per_atom": 21, "magnetic_order": "none"}, "notes_on_the_results": {"notes": ["The free electrons' plasma energy is 2.34 eV (1.4 across c and 3.6 along c). The plasmon is given for light polarised along c, where the crystal conducts best. With the transitions between bands, the lowest plasmon lies at 0.91 eV, where that polarisation's ε₁ rises through zero and ε₂, with the free electrons' part, is 4.2. With such a loss a zero counts only if its width is under a fifth of its energy, and this one's width is 0.16 eV, which depends on the assumed damping. By axis, the lowest plasmons are: none under 8 eV (a zero at 0.36 eV is too damped) across c and 0.91 eV along c.", "Up to 8 eV, the mean ε₂ of the transitions between bands has a local peak of 16 at 3.0 eV. For light polarised along c, the ε₂ of the transitions between bands is already over 1 at 0.3 eV, the lowest energy that is looked at, so no onset is given. It is over 1 at the plasmon, so no clear window, in which it would stay under 1, opens there.", "Between 0.5 and 5 eV, a small sphere of it in water absorbs with its most prominent peak at 0.85 eV, where its cross-section for each volume is 8.5 μm² per μm³ and ε is −3.4 + 4.0i for the polarisation that absorbs most. By 5 eV that cross-section has risen further, to 74. The sphere's plasmon needs ε₁ near −3.5 and a small ε₂.", "From 0.66 eV to 0.83 eV the crystal is hyperbolic: ε₁ is negative for one polarisation and positive for another, and in both larger in size than ε₂. The loss matters least at 0.73 eV, where ε is 8.6 + 3.5i across c and −12 + 5.1i along c. Its lower end is set by the positive ε₁, and just beyond it ε is 4.8 + 5.2i across c. Its upper end is set by the negative ε₁, and just beyond it ε is −4.0 + 4.0i along c."]}, "run_times": {"this_property": ["r²SCAN single point with independent-particle optics (12 atoms, 250 k-points, 176 bands, k·p interpolation between the k-points): 2.4 min on 4 vCPUs (AMD EPYC)."]}}